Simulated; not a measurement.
{"formula": "Ti3TaMo", "space_group": "C2/m", "property": "electric field gradients and quadrupole couplings", "method": {"name": "r²SCAN", "program": "dft", "known_error": "In our tests on 74 crystals, none a known magnet or with a U, 83 quadrupole couplings lay typically 10% from the measured ones, but small ones can be far off, and in four salts with nearly degenerate d orbitals Fe's Mössbauer splittings were mostly 1.6 to 3 times too large."}, "notes": ["The gradients are for atoms at rest. Vzz is the tensor's principal value of largest size. A coupling is the size of eQVzz/h, for the isotope's tabulated quadrupole moment Q (Stone, IAEA, INDC(NDS)-0833, 2021). A site's number counts its element's sites in the structure's order.", "Spin–orbit coupling is left out, which can move the gradients at and beside Ta. In our tests it moved some heavy elements' by next to nothing, and Bi's in Bi₂Se₃ by over half.", "The gradients are those of the magnetic state, whose order, uneven filling of the orbitals or slight distortion can give a site a gradient or an asymmetry that the structure's symmetry forbids. Where it makes a site's atoms differ, the largest is given. An NQR line leaves out the hyperfine field of that order, which would split it."], "caution": "Some of these results are doubtful; see the notes after them.", "values": {"sites": {"Ti1": {"Vzz_1e21_V_per_m2": 1.3, "asymmetry": 0.23, "Vzz_axis": "at 51° to its shortest bond (to Mo)", "isotope": "49Ti", "quadrupole_coupling_size_MHz": 7.77, "highest_NQR_line_MHz": 1.66}, "Ti2": {"Vzz_1e21_V_per_m2": -2.37, "asymmetry": 0.42, "Vzz_axis": "at 37° to its shortest bond (to Mo)", "isotope": "49Ti", "quadrupole_coupling_size_MHz": 14.2, "highest_NQR_line_MHz": 2.98}, "Ti3": {"Vzz_1e21_V_per_m2": -1.25, "asymmetry": 0.91, "Vzz_axis": "at 64° to its shortest bond (to Ti)", "isotope": "49Ti", "quadrupole_coupling_size_MHz": 7.44, "highest_NQR_line_MHz": 1.45}, "Ta": {"Vzz_1e21_V_per_m2": 8.78, "asymmetry": 0.16, "isotope": "181Ta", "quadrupole_coupling_size_MHz": 673, "highest_NQR_line_MHz": 144}, "Mo": {"Vzz_1e21_V_per_m2": 6.03, "asymmetry": 0.06, "isotope": "95Mo", "quadrupole_coupling_size_MHz": 3.21, "highest_NQR_line_MHz": 0.962}}}, "structure": {"cell": {"a": 16.279, "b": 3.196, "c": 6.628, "beta": 101.37}, "sites": [["Ti", "4i", 0.0019, 0, 0.2199], ["Ti", "4i", 0.1919, 0, 0.8643], ["Ti", "4i", 0.4076, 0, 0.4545], ["Ta", "4i", 0.199, 0, 0.3441], ["Mo", "4i", 0.3959, 0, 0.9368]], "relaxed_in": "r²SCAN", "starting_structure": "a calculated one from the Alexandria database"}, "ground_state": {"method": "r²SCAN", "program": "dft", "energy_above_hull_meV_per_atom": 55, "magnetic_order": "antiferromagnetic"}, "notes_on_the_results": {"notes": ["At Ta and Mo, a coarser mesh of k-points may change the gradient by up to a quarter, or by 0.04 × 10²¹ V/m² where it is small.", "Where the asymmetry is near 1, Vzz's sign and axis say little.", "The remaining notes are on the crystal's structure and ground state.", "Only some starts reach its moments, and DFT often gives such a metal moments that the real one lacks, so this one's may not be real."]}, "run_times": {"this_property": ["r²SCAN single point with electric field gradients, 2 runs (20 atoms, spin-polarised): 2.9 min (288 k-points) and 4.6 min (600 k-points) on 16 vCPUs (AMD EPYC)."]}}